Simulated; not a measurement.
{"formula": "LaAcO2Te", "space_group": "I4mm", "property": "refractive index and optical absorption", "method": {"name": "r²SCAN with spin–orbit coupling, by independent particles, with the shift that would give HSE06's gap without the coupling, and without excitons, local fields or phonons", "program": "dft", "known_error": "In our tests it missed 15 measured gaps of compounds of Tl, Pb or Bi by 0.4 eV on average, mostly too low, and eight refractive indices were 4% too high."}, "notes": ["Each transition is smeared by 0.1 eV, which limits how well an onset is placed.", "r²SCAN misplaces the f levels of La, so the transitions from or to them are unreliable.", "The onsets share the error of HSE06's gap. In our tests on 150 semiconductors to which it gave 1 to 4 eV, HSE06 missed the measured gap by 0.3 eV on average, and was up to about 1 eV too narrow in ionic ones.", "The remaining notes are on the crystal's structure and ground state.", "The gap in r²SCAN is typically 20 to 30% too narrow, by our tests.", "With spin–orbit coupling a gap in r²SCAN is usually too narrow, so it needn't be nearer the real one than the gap without."], "values": {"refractive_index_at_long_wavelengths": 2.41, "electronic_permittivity": 5.83, "refractive_index_at_589_nm": 2.58, "refractive_index_at_589_nm_by_polarisation": {"across c": 2.64, "along c": 2.44}, "birefringence_at_long_wavelengths": 0.126, "birefringence_at_589_nm": 0.197, "abbe_number": 9.6, "onset_of_direct_absorption_at_1_per_μm_eV": 2.77, "onset_above_band_gap_eV": 0.12, "onset_of_direct_absorption_at_10_per_μm_eV": 3.25, "direct_absorption_at_589_nm_per_μm": 0, "efficiency_of_an_ideal_solar_cell_0.5_μm_thick_by_direct_absorption_percent": 6.9}, "structure": {"cell": {"a": 4.194, "c": 13.407}, "sites": [["La", "2a", 0, 0, 0], ["Ac", "2a", 0, 0, 0.3165], ["O", "4b", 0, 0.5, 0.4134], ["Te", "2a", 0, 0, 0.6572]], "relaxed_in": "r²SCAN", "starting_structure": "a calculated one from the Alexandria database"}, "ground_state": {"method": "r²SCAN", "program": "dft", "energy_above_hull_meV_per_atom": 6, "magnetic_order": "none"}, "notes_on_the_results": {"notes": ["Every transition is moved up by 0.35 eV, which without the coupling would make the least direct gap 3.06 eV, as in HSE06. The coupling narrows r²SCAN's least direct gap by 0.29 eV, to 2.42 eV, which the shift makes 2.77 eV. It narrows r²SCAN's band gap by 0.24 eV, and the same change turns the 2.88 eV in HSE06 into 2.64 eV.", "Some polarisation reaches 1 per μm at 2.77 eV, and at 3.34 eV all of them do, a spread of 0.57 eV. By axis, it is first reached at 2.77 eV across c and 3.34 eV along c.", "Up to 10 eV, the mean ε₂, smoothed by 0.1 eV, has peaks of 8.9 at 5.2 eV and 8.8 at 6.1 eV.", "Sunlight (AM1.5G) offers 4.6 mA/cm² above the band gap of 2.64 eV, of which a film 500 nm thick on a mirror, with no reflection at its front, absorbs 3.2 by direct transitions. With only the radiative loss of a perfect absorber with that gap, a film's efficiency would be 6.9%.", "Without the coupling, by the same functional and shift, absorption would reach 1 per μm at 3.06 eV, which is 0.18 eV above its band gap of 2.88 eV; the spread between polarisations would be 0.78 eV; the index at 589 nm would be 2.56; the Abbe number would be 11.0; a film's efficiency would be 3.6%."]}, "run_times": {"this_property": ["r²SCAN single point (5 atoms, 72 k-points): 4 s on 4 vCPUs (AMD EPYC).", "HSE06 single point with band energies (5 atoms, 72 k-points, bands at 3 k-points): 11 s on 16 vCPUs (AMD EPYC).", "r²SCAN+SOC single point with band energies (5 atoms, 72 k-points, with a search for the band edges over many further k-points): 21 s on 16 vCPUs (AMD EPYC).", "r²SCAN+SOC single point with independent-particle optics (5 atoms, 243 k-points, 30,375-point k-mesh for the optics, 94 empty bands): 24 min on 32 vCPUs (Intel Xeon).", "r²SCAN single point with independent-particle optics (5 atoms, 243 k-points, 30,375-point k-mesh for the optics, 47 empty bands): 4.0 min on 16 vCPUs (AMD EPYC).", "r²SCAN single point with independent-particle optics (5 atoms, 147 k-points, 47 empty bands, k·p interpolation between the k-points): 68 s on 4 vCPUs (AMD EPYC).", "Together these used 14 vCPU-hours."]}}